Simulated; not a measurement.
{"formula": "V3Te", "space_group": "Pm-3n", "property": "electric field gradients and quadrupole couplings", "method": {"name": "r²SCAN", "program": "dft", "known_error": "In our tests on 74 crystals, 83 quadrupole couplings of various elements lay typically 10% from the measured ones, and within 25% four times in five, though small ones can be far off."}, "notes": ["The gradients are for atoms at rest. Vzz is the tensor's principal value of largest size. A coupling is the size of eQVzz/h, for the isotope's tabulated quadrupole moment Q (Stone, IAEA, INDC(NDS)-0833, 2021).", "Spin–orbit coupling is left out, which can move the gradients at and beside Te. In our tests it moved some heavy elements' by next to nothing, and Bi's in Bi₂Se₃ by over half."], "values": {"sites": {"V": {"Vzz_1e21_V_per_m2": -3.37, "asymmetry": 0.0, "Vzz_axis": "along ⟨100⟩ (towards a neighbouring V)", "isotope": "51V", "quadrupole_coupling_size_MHz": 4.24, "highest_NQR_line_MHz": 0.909}, "Te": {"Vzz_1e21_V_per_m2": 0.0}}}, "structure": {"cell": {"a": 4.882}, "sites": [["V", "6c", 0.25, 0, 0.5], ["Te", "2a", 0, 0, 0]], "relaxed_in": "r²SCAN", "starting_structure": "a calculated one from the Alexandria database"}, "ground_state": {"method": "r²SCAN", "program": "dft", "energy_above_hull_meV_per_atom": 130, "magnetic_order": "none"}, "notes_on_the_results": {"notes": ["Among the atoms of V, Vzz lies along 3 different directions.", "By Löwdin's projections, V's d orbitals hold 4.22 electrons, and dxy + dx²−y² − (dxz + dyz)/2 − dz² is −0.14, with z along the axis of Vzz. These counts move charge from anions to cations, so they compare only between sites with like neighbours, and to about 0.03 electron. A positive imbalance makes Vzz more positive, but uneven p orbitals, which aren't counted, often outweigh it."]}, "run_times": {"this_property": ["r²SCAN single point with electric field gradients, 2 runs (8 atoms): 8 s (1,458 k-points) and 16 s (3,456 k-points) on 4 vCPUs (AMD EPYC).", "r²SCAN single point (8 atoms, 686 k-points): 8 s on 4 vCPUs (AMD EPYC).", "Together these used 2.1 vCPU-minutes."]}}